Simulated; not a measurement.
{"step": "SiH3N(CH3)2* → N(CH3)2* + SiH3*", "covered_by": "N(CH3)2*, 4 in the cell, or 4.1 a nm²", "face": "CsCl-type RuSi(110)", "about": "Part of a network of reactions for the thermal atomic layer deposition of RuSi on itself. The slab was cut from the crystal at rev-vdW-DF2's lattice (a = 2.931 Å), and is 6.3 Å thick, with its lowest 50% of atoms held and Ru and Si outermost. In rev-vdW-DF2 it had the lowest surface energy of 8 endings of 5 low-index faces that aren't polar, each in its smallest cell, at chemical potentials midway between those of the film's equilibria with its two neighbouring solids. In rev-vdW-DF2's tests of this slab with Cl, CO and an adatom, a finer k-mesh than the energies' moved an energy of adsorption by up to 0.03 eV (1.5%), a wider cell (where the site was the same) by 0.02 eV (1.1%), and more held layers by 0.04 eV (2.2%), where the percentages are of those energies' mean size. The film is taken to be this form of the crystal, though it may grow in another, or be amorphous.", "method": "Plane-wave PAW DFT in our DFT code. rev-vdW-DF2 made the structures and vibrations, from starts that learned potentials proposed, and r²SCAN+rVV10, optB88-vdW and RPBE are single points on those structures. optB88-vdW is close kin to rev-vdW-DF2, so their agreement shows little. RPBE has no dispersion, so it binds large fragments too weakly, to the slab and to each other. A star marks what is adsorbed. Energies are electronic, with no zero-point energy unless they say so. PET-MAD ran with D3 dispersion. The slab is Ru32Si32, with its lowest 32 atoms held, in a cell of 0.97 nm² by 25 Å, with a dipole correction. Its k-mesh is 2×2 shifted for structures and 3×3 for energies, which are extrapolated from a Gaussian smearing of 0.2 eV. Each energy had a search for lower electronic states. rev-vdW-DF2's also tested for a magnet, and the other methods have spin only where it found one. In a bond or a structure the slab's atoms are marked (s) and the layer's (l), and z is from the slab's highest atom under the layer alone. Atoms count as bonded within 1.22 times the sum of their covalent radii plus 0.1 Å, and hollows of different stacking aren't told apart. Wavenumbers are with the slab held still, so by the reduced mass the stretch of a bond to one of its atoms is too low, by up to about half where that atom is much the lighter. The layer is held still too, so the stretch of a heavy atom's bond to one of its light atoms can be several times too low. The layer's copies are spectators, and whatever the equation names is added to them. Every structure has that same count, which stay whole on the slab but are arranged anew, and its energy is taken against the layer alone, as its own search arranged it, which needn't be the lowest way. What is added can squeeze the spectators into the rest of a small cell, which can cost more than on a wide face at this coverage. Only a metal atom that is added, bare or in a complex, may bond to spectators, and not if one of its ligands is their like. Any other bond to one counts as another species, and so as another step. Whether such a layer would form, or last at a process's temperature, isn't tested here. Each reactant and product is at its lowest found, in a cell of its own with the whole layer. But SiH3N(CH3)2* was sought by landing the free molecule, so a lower form may lie behind a barrier. A path may pass through such a form, and the values still count from the given one.", "the_layer_alone_in_rev-vdW-DF2": {"copies_by_their_bonds": {"N to 1 Ru and 1 Si": 4}}, "search": "The learned potential PET-MAD began 18 scans and 40 guesses with the bonds half made, tried tops in 96 further arrangements of the spectators, and refined the lowest. DFT tried 4 of its lowest paths, and a lower one may exist. Moves between sites, of the spectators too, are taken to be faster than the step.", "known_errors": ["Against 15 barriers of small molecules on Ru, Rh, Ir and NiAl, derived from measurements (three are those of functionals that match molecular beams, one of them RPBE), the mean absolute error was 0.41 eV (46% of the mean size) in rev-vdW-DF2, 0.50 (55%) in r²SCAN+rVV10, 0.35 (39%) in optB88-vdW and 0.16 (18%) in RPBE. On average rev-vdW-DF2 put the 7 from the gas 0.56 eV (77%) too low, the 5 splittings on the surface 0.29 eV (31%) too low and the 3 recombinations 0.28 eV (22%) too high. In rev-vdW-DF2, 29 differences between them of over 0.2 eV (0.87 on average) were 58% off, and 86% had the right sign. So rev-vdW-DF2 missed our pass mark (0.2 eV and 25%, with differences under 50% off and 85% right in sign). RPBE met it. Trends between faces are barely tested. No measured case had a halogen, a precursor or a large ligand, or was on Mo or a silicide.", "That check is of clean faces. Among spectators only two values were checked, water's binding among O on Ru and CO's barrier to burning among O on Rh (with 0.44 of a layer, against the measured 0.5), and the mean absolute error was 0.18 eV (20% of the mean size) in rev-vdW-DF2, 0.33 (37%) in r²SCAN+rVV10, 0.18 (21%) in optB88-vdW and 0.27 (30%) in RPBE. These are too few for a pass.", "A lower arrangement may exist. A fragment that is no step's reactant has seldom had such a start.", "Of 161 random states and tops on covered faces, a search twice as long from another seed found one lower by over 0.1 eV for 29 (18%), by 1.12 eV at most, and only a higher one for 25. It found one for 1 of the 2 that had none.", "In 14 random cases with no spin in the narrower cells, VASP's r²SCAN+rVV10 gave the saddles' heights over their two ends within 0.008 eV of this program's on average (1.0% of their mean size), and 0.04 eV at worst."], "outcome": "The top is a saddle that was converged on DFT's forces, with a negative curvature along its mode. DFT relaxations from its two sides gave the structures before and after it. Those could stop at 0.05 eV/Å, so either may be a shelf and no true minimum.", "top_above_the_reactants_eV": {"covered": {"rev-vdW-DF2": 1.74, "r²SCAN+rVV10": 1.77, "optB88-vdW": 1.66, "RPBE": 2.17, "range": "0.51 eV, 28% of their mean size (0.11 eV without RPBE)"}, "clean": {"rev-vdW-DF2": 1.11, "r²SCAN+rVV10": 1.15, "optB88-vdW": 1.02, "RPBE": 1.11}}, "top_above_the_free_molecule_eV": {"covered": {"rev-vdW-DF2": 0.86, "r²SCAN+rVV10": 0.68, "optB88-vdW": 0.76, "RPBE": 3.0, "range": "2.32 eV, 175% of their mean size (0.18 eV without RPBE)", "signs": "agree"}, "clean": {"rev-vdW-DF2": -1.0, "r²SCAN+rVV10": -1.18, "optB88-vdW": -0.92, "RPBE": 0.23}}, "rise_of_the_top_from_the_clean_face_eV": {"rev-vdW-DF2": 1.86, "r²SCAN+rVV10": 1.85, "optB88-vdW": 1.68, "RPBE": 2.77, "range": "1.09 eV, 53% of their mean size (0.18 eV without RPBE)", "signs": "agree"}, "entrance": "PET-MAD pressed the molecule through the layer onto the slab and lifted it off in several ways, and DFT relaxed only the highest point of the lowest one or two, with the height of its centre held and springs that keep its bonds from stretching far, which can raise it. A point whose layer then moved by over 0.8 Å is passed over, so the easiest way in may be lower. It lay 5.5 Å from the slab, and at 0.18 eV against the free molecule in rev-vdW-DF2. It was still 1.3 Å above the layer there, so that energy probably comes from bending the molecule or rearranging the layer, which weren't told apart. It may be a real cost of getting ready to bind, or may be the search's. The layer moved by up to 0.5 Å in that relaxation, so a point further in may lie higher.", "rates": {"about": "By transition-state theory, at kT/h over the highest in free energy of the top and the two sides, with no tunnelling, diffusion or count of equivalent paths. Where two fragments meet, a constant is per site, and is to be multiplied by both coverages. The adsorbate's atoms vibrate harmonically on a rigid slab, with imaginary modes and those under 50 cm⁻¹ raised to that, which understates the entropy of what is loosely bound. They leave out the layer's own vibrations and the entropy of its arrangements. The products apart have no energy here, so no rise to them is counted.", "°C": [200, 300, 400], "forward": {"rev-vdW-DF2_zero_point_change_to_the_top_eV": -0.01, "rev-vdW-DF2_prefactor_over_the_top_at_300_°C_per_s": "3.1e+11", "log10_rate_constant_per_s": {"rev-vdW-DF2": [-6.9, -3.7, -1.4], "r²SCAN+rVV10": [-7.2, -4.0, -1.7], "optB88-vdW": [-6.0, -3.0, -0.8], "RPBE": [-11.5, -7.5, -4.6], "range": [5.5, 4.5, 3.8], "range_without_RPBE": [1.2, 1.0, 0.9]}}, "from_the_gas": {"about": "Of an ideal gas that is trapped at every collision, and then either leaves or takes this step, on 15 sites a nm². It assumes a free way to where the path begins, which may be a ready hole in the layer, so the real chance may be orders of magnitude lower.", "collisions_per_site_and_s_at_10_Pa": [9300.0, 8500.0, 7800.0], "log10_chance_per_collision_if_the_way_in_is_free": {"rev-vdW-DF2": [-16.1, -14.4, -13.2], "r²SCAN+rVV10": [-14.1, -12.8, -11.8], "optB88-vdW": [-15.0, -13.5, -12.4], "RPBE": [-38.8, -33.2, -29.2], "range": [24.7, 20.4, 17.4], "range_without_RPBE": [2.0, 1.6, 1.4]}}}, "in_rev-vdW-DF2": {"apart": {"SiH3N(CH3)2*": "Si to 2 Ru; H to 1 Ru (×2)"}, "along_the_path": {"before": {"eV_against_the_top_on_the_structures_mesh": -1.74, "parting_N5–Si10_Å": 1.75, "bonded": "Si to 2 Ru; H to 1 Ru (×2)"}, "top": {"eV_against_the_top_on_the_structures_mesh": 0.0, "parting_N5–Si10_Å": 3.02, "bonded": "N to 1 Si; Si to 2 Ru and 1 Si; H to 1 Ru (×2)"}, "after": {"eV_against_the_top_on_the_structures_mesh": -0.09, "parting_N5–Si10_Å": 3.36, "bonded": "N to 1 Si; Si to 2 Ru and 1 Si; H to 1 Ru (×2)"}}, "at_the_top": {"bonds_to_the_slab_Å": {"N5–Si(s)": [1.81], "Si10–Ru(s)": [2.27, 2.28], "Si10–Si(s)": [2.46], "H11–Ru(s)": [1.66], "H12–Ru(s)": [1.68]}, "own_bonds_Å": {"C1–N5": 1.45, "N5–C6": 1.45, "Si10–H12": 1.84, "Si10–H13": 1.48}, "bader_charge_e": -0.45, "bader_charges_e": {"C1": 0.33, "N5": -1.38, "C6": 0.34, "Si10": 1.43}, "work_function_eV": {"the_layer_alone": 2.95, "with_it": 3.26}, "wavenumbers_cm-1": "64 143 169 199 266 283 294 305 361 382 400 453 476 499 523 561 652 785 955 1050 1081 1120 1150 1235 1383 1407 1425 1439 1447 1465 1774 1835 2177 2857 2868 2878 2894 3023 3040", "to_the_nearest_spectators_Å": ["H12–H(l) 2.18", "Si10–H(l) 2.62", "Si10–H(l) 2.72"], "structure_Å": "C1 0.00 0.00 3.07; H2 0.15 -0.79 2.33; H3 0.85 0.00 3.78; H4 -0.91 -0.22 3.66; N5 -0.11 1.27 2.39; C6 -0.23 2.32 3.39; H7 -1.11 2.14 4.04; H8 0.66 2.33 4.05; H9 -0.34 3.31 2.94; Si10 -2.48 2.77 1.26; H11 -1.03 4.14 1.23; H12 -2.70 0.94 1.26; H13 -2.79 3.06 2.68; Si(s) 0.06 1.30 0.59; Si(s) -3.93 3.70 -0.50; Ru(s) -1.00 3.50 -0.30; Ru(s) -3.06 1.26 -0.34; H(l) -3.01 -0.61 2.77; H(l) -3.63 1.17 2.99; H(l) -3.07 5.21 2.32"}}, "notes": ["Past the top further bonds part, to give N(CH3)2* + SiH2* + H*, so the path doesn't end at the equation's products.", "In RPBE the reactant lies above the free molecule at this structure, so barriers and rates from that state mean little there."], "doubts": ["Some of these results are doubtful; see the notes after them."], "notes_on_the_results": {"doubts": ["SiH3N(CH3)2*, with the layer, moves an atom of the slab by about 1.0 Å, so it doesn't simply lie on the face as that was cut.", "SiH3N(CH3)2* has a pose 0.12 eV lower in rev-vdW-DF2 that counts as broken, though its Si–H distance is only 1.92 Å, so its energy depends on where a bond is taken to end.", "In rev-vdW-DF2 3 of 5 starts of SiH3N(CH3)2* didn't stay as they were. The lowest of those became SiH2N(CH3)2* + H*, 0.12 eV below the given state, which may be short-lived.", "On PET-MAD 52 of 112 starts of SiH3N(CH3)2* on the clean face broke up, so it may split as it lands. Its state is only the lowest that stayed whole.", "On a rigid slab the saddle has no imaginary mode, so its lowest one is left out of the rates.", "The top, with the layer, moves an atom of the slab by about 1.1 Å, so it doesn't simply lie on the face as that was cut."]}, "run_times": ["a search for a fragment's layers with the learned potential PET-MAD (136 atoms): 4,438 s on 16 vCPUs (AMD EPYC).", "anneals by molecular dynamics, and relaxations with a learned potential, and not DFT (100 atoms): 91 s on one shared H100.", "relaxations with a learned potential, and not DFT (100 atoms): 1 s on one shared H100.", "rev-vdW-DF2 relaxation of a slab in our DFT code, 5 runs (100 atoms): 89 to 347 s each on 16 vCPUs (AMD EPYC, Intel Xeon).", "rev-vdW-DF2 single point on a slab in our DFT code, with a search for lower electronic states, 3 runs (100 to 113 atoms): 22 to 247 s each on 16 vCPUs (AMD EPYC, Intel Xeon).", "a search for a fragment's poses with the learned potential PET-MAD (77 atoms): 728 s on 16 vCPUs (AMD EPYC).", "a search for a step's saddles with the learned potential PET-MAD, 2 runs (77 to 113 atoms): 797 to 2,635 s each on 16 vCPUs (AMD EPYC).", "a search for a fragment's poses among spectators with the learned potential PET-MAD (113 atoms): 1,373 s on 16 vCPUs (Intel Xeon).", "rev-vdW-DF2 search for a saddle and its ends in our DFT code, with the learned potential PET-MAD choosing the steps (113 atoms): 1,476 s on 16 vCPUs (AMD EPYC).", "r²SCAN+rVV10 single point on a slab in our DFT code, with a search for lower electronic states, 2 runs (100 to 113 atoms): 153 to 191 s each on 16 vCPUs (AMD EPYC, Intel Xeon).", "optB88-vdW single point on a slab in our DFT code, with a search for lower electronic states, 2 runs (100 to 113 atoms): 31 to 68 s each on 16 vCPUs (AMD EPYC).", "RPBE single point on a slab in our DFT code, with a search for lower electronic states, 2 runs (100 to 113 atoms): 46 to 55 s each on 16 vCPUs (AMD EPYC, Intel Xeon).", "rev-vdW-DF2 force constants of an adsorbate by finite differences in our DFT code, 3 runs (113 atoms): 319 to 409 s each on 16 vCPUs (AMD EPYC, Intel Xeon)."]}